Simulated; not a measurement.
{"formula": "KAcS2", "space_group": "R-3m", "property": "electric field gradients and quadrupole couplings", "method": {"name": "r²SCAN+rVV10", "program": "dft", "known_error": "In our tests on 74 crystals, 83 quadrupole couplings of various elements lay typically 10% from the measured ones, and within 25% four times in five, though small ones can be far off."}, "notes": ["The gradients are for atoms at rest. Vzz is the tensor's principal value of largest size. A coupling is the size of eQVzz/h, for the isotope's tabulated quadrupole moment Q (Stone, IAEA, INDC(NDS)-0833, 2021).", "We haven't compared a gradient at Ac with measurement, so the known error doesn't cover it.", "The values leave out spin–orbit coupling.", "The remaining notes are on the crystal's structure and ground state.", "The gap in r²SCAN+rVV10 is typically 20 to 30% too narrow, by our tests."], "values": {"sites": {"K": {"Vzz_1e21_V_per_m2": -0.63, "asymmetry": 0.0, "Vzz_axis": "along c", "isotope": "39K", "quadrupole_coupling_size_MHz": 0.918, "highest_NQR_line_MHz": 0.459}, "Ac": {"Vzz_1e21_V_per_m2": 13.4, "asymmetry": 0.0}, "S": {"Vzz_1e21_V_per_m2": 0.21, "asymmetry": 0.0, "isotope": "33S", "quadrupole_coupling_size_MHz": 0.344, "highest_NQR_line_MHz": 0.172}}}, "structure": {"cell": {"a": 4.41, "c": 21.858}, "sites": [["K", "3a", 0, 0, 0], ["Ac", "3b", 0, 0, 0.5], ["S", "6c", 0, 0, 0.2395]], "relaxed_in": "r²SCAN+rVV10", "starting_structure": "a calculated one from the Alexandria database"}, "ground_state": {"method": "r²SCAN+rVV10", "program": "dft", "energy_above_hull_meV_per_atom": 0, "magnetic_order": "none"}, "run_times": {"this_property": ["r²SCAN+rVV10 single point with electric field gradients (4 atoms, 338 k-points): 16 s on 4 vCPUs (Intel Xeon)."]}}